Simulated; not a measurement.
{"formula": "Zn3SnF8", "space_group": "Cm", "property": "elastic stiffness", "method": {"name": "r²SCAN, from the stresses under strains of about 1% with the atoms relaxed, at 0 K", "program": "dft", "known_error": "In our tests of r²SCAN on semiconductors and insulators without moments, the bulk modulus was typically 6% from the measured one (167 crystals), and the shear modulus 4%, mostly too high (57)."}, "notes": ["The constants are the independent ones, in Voigt's notation, with x along a and y in the plane of a and b.", "The values leave out spin–orbit coupling.", "The remaining notes are on the crystal's structure and ground state.", "The gap of a halide in r²SCAN is typically 25 to 35% too narrow, by our tests."], "structure": {"cell": {"a": 12.003, "b": 4.067, "c": 8.675, "beta": 118.45}, "sites": [["Zn", "2a", 0, 0, 0], ["Zn", "2a", 0.097, 0, 0.4686], ["Zn", "2a", 0.2735, 0, 0.9346], ["Sn", "2a", 0.3618, 0, 0.442], ["F", "2a", 0.0882, 0, 0.8658], ["F", "2a", 0.1112, 0, 0.2589], ["F", "2a", 0.2381, 0, 0.6892], ["F", "2a", 0.31, 0, 0.1824], ["F", "2a", 0.4692, 0, 0.9982], ["F", "2a", 0.5572, 0, 0.4784], ["F", "2a", 0.8195, 0, 0.9515], ["F", "2a", 0.9141, 0, 0.4002]], "relaxed_in": "r²SCAN", "starting_structure": "a calculated one from the Alexandria database"}, "values": {"bulk_modulus_GPa": null, "shear_modulus_GPa": null, "young_modulus_GPa": null, "poisson_ratio": null, "elastically_stable": false, "elastic_constants_GPa": {"C11": 66.0, "C12": 26.5, "C13": 22.9, "C22": 78.6, "C23": 8.4, "C33": 30.5, "C44": 9.3, "C55": 9.3, "C66": -1.4, "C15": -10.4, "C25": -1.2, "C35": -3.7, "C46": 3.5}, "density_g_per_cm3": 4.16}, "ground_state": {"method": "r²SCAN", "program": "dft", "energy_above_hull_meV_per_atom": 102, "magnetic_order": "none"}, "notes_on_the_results": {"notes": ["The crystal is mechanically unstable, and has no moduli: a strain in the proportions ε₄ = −0.3, ε₆ = 1 lowers its energy."]}, "run_times": {"this_property": ["r²SCAN relaxation in a fixed cell for the elastic constants, 9 runs (12 atoms, 108 k-points): from 8 s to 27 s (both of those: 6 steps) on 16 vCPUs, summing to 2.1 min."]}}